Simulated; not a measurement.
{"formula": "Sr5Cr2N7", "space_group": "P-1", "property": "electric field gradients and quadrupole couplings", "method": {"name": "r²SCAN", "program": "dft", "known_error": "In our tests on 74 crystals, 83 quadrupole couplings of various elements lay typically 10% from the measured ones, and within 25% four times in five, though small ones can be far off."}, "notes": ["The gradients are for atoms at rest. Vzz is the tensor's principal value of largest size. A coupling is the size of eQVzz/h, for the isotope's tabulated quadrupole moment Q (Stone, IAEA, INDC(NDS)-0833, 2021). A site's number counts its element's sites in the structure's order.", "The remaining notes are on the crystal's structure and ground state.", "The gap in r²SCAN is typically 20 to 30% too narrow, by our tests."], "caution": "Some of these results are doubtful; see the notes after them.", "values": {"sites": {"Sr1": {"Vzz_1e21_V_per_m2": -8.97, "asymmetry": 0.78, "isotope": "87Sr", "quadrupole_coupling_size_MHz": 66.2, "highest_NQR_line_MHz": 10.5}, "Sr2": {"Vzz_1e21_V_per_m2": 4.54, "asymmetry": 0.73, "isotope": "87Sr", "quadrupole_coupling_size_MHz": 33.5, "highest_NQR_line_MHz": 5.32}, "Sr3": {"Vzz_1e21_V_per_m2": -5.96, "asymmetry": 0.87, "isotope": "87Sr", "quadrupole_coupling_size_MHz": 43.9, "highest_NQR_line_MHz": 6.85}, "Sr4": {"Vzz_1e21_V_per_m2": -4.93, "asymmetry": 0.53, "isotope": "87Sr", "quadrupole_coupling_size_MHz": 36.4, "highest_NQR_line_MHz": 5.93}, "Sr5": {"Vzz_1e21_V_per_m2": -5.3, "asymmetry": 0.08, "isotope": "87Sr", "quadrupole_coupling_size_MHz": 39.1, "highest_NQR_line_MHz": 6.52}, "Cr1": {"Vzz_1e21_V_per_m2": 5.42, "asymmetry": 0.81, "isotope": "53Cr", "quadrupole_coupling_size_MHz": 19.7, "highest_NQR_line_MHz": 10.9}, "Cr2": {"Vzz_1e21_V_per_m2": 1.54, "asymmetry": 0.44, "isotope": "53Cr", "quadrupole_coupling_size_MHz": 5.58, "highest_NQR_line_MHz": 2.88}, "N1": {"Vzz_1e21_V_per_m2": -2.11, "asymmetry": 0.6, "Vzz_axis": "at 38° to its shortest bond (to Cr)", "isotope": "14N", "quadrupole_coupling_size_MHz": 1.04, "highest_NQR_line_MHz": 0.939}, "N2": {"Vzz_1e21_V_per_m2": 2.95, "asymmetry": 0.29, "Vzz_axis": "at 88° to its shortest bond (to Cr)", "isotope": "14N", "quadrupole_coupling_size_MHz": 1.46, "highest_NQR_line_MHz": 1.2}, "N3": {"Vzz_1e21_V_per_m2": 0.38, "asymmetry": 0.9, "Vzz_axis": "at 85° to its shortest bond (to Cr)", "isotope": "14N", "quadrupole_coupling_size_MHz": 0.19, "highest_NQR_line_MHz": 0.185}, "N4": {"Vzz_1e21_V_per_m2": -0.85, "asymmetry": 0.88, "Vzz_axis": "at 53° to its shortest bond (to Cr)", "isotope": "14N", "quadrupole_coupling_size_MHz": 0.418, "highest_NQR_line_MHz": 0.405}, "N5": {"Vzz_1e21_V_per_m2": 2.47, "asymmetry": 0.65, "Vzz_axis": "at 87° to its shortest bond (to Cr)", "isotope": "14N", "quadrupole_coupling_size_MHz": 1.22, "highest_NQR_line_MHz": 1.11}, "N6": {"Vzz_1e21_V_per_m2": 1.4, "asymmetry": 0.25, "Vzz_axis": "at 88° to its shortest bond (to Cr)", "isotope": "14N", "quadrupole_coupling_size_MHz": 0.691, "highest_NQR_line_MHz": 0.561}, "N7": {"Vzz_1e21_V_per_m2": -0.34, "asymmetry": 0.57, "Vzz_axis": "at 77° to its shortest bond (to Cr)", "isotope": "14N", "quadrupole_coupling_size_MHz": 0.168, "highest_NQR_line_MHz": 0.15}}}, "structure": {"cell": {"a": 6.292, "b": 8.905, "c": 9.024, "alpha": 65.31, "beta": 82.45, "gamma": 90.24}, "sites": [["Sr", "2i", 0.0954, 0.2131, 0.4173], ["Sr", "2i", 0.2118, 0.413, 0.6521], ["Sr", "2i", 0.228, 0.0112, 0.078], ["Sr", "2i", 0.3552, 0.5866, 0.165], ["Sr", "2i", 0.3864, 0.8415, 0.7327], ["Cr", "2i", 0.0731, 0.3656, 0.0237], ["Cr", "2i", 0.3812, 0.7847, 0.406], ["N", "2i", 0.0591, 0.558, 0.8302], ["N", "2i", 0.0797, 0.7924, 0.9798], ["N", "2i", 0.161, 0.673, 0.3948], ["N", "2i", 0.273, 0.9474, 0.4441], ["N", "2i", 0.3236, 0.3101, 0.0724], ["N", "2i", 0.4491, 0.1435, 0.782], ["N", "2i", 0.4793, 0.3375, 0.4348]], "relaxed_in": "r²SCAN", "starting_structure": "a guess, made by putting other elements into another crystal's structure, and relaxing or resizing it with learned potentials"}, "ground_state": {"method": "r²SCAN", "program": "dft", "energy_above_hull_meV_per_atom": 0, "magnetic_order": "none"}, "notes_on_the_results": {"notes": ["By Löwdin's projections, N1's p orbital along the axis of Vzz holds 1.40 electrons, and the two across it 1.34 each on average; N2's p orbital along the axis of Vzz holds 1.30 electrons, and the two across it 1.39 each on average; N5's p orbital along the axis of Vzz holds 1.31 electrons, and the two across it 1.38 each on average. These counts move charge from anions to cations, so they compare only between sites with like neighbours, and to about 0.03 electron. In our tests an imbalance of under 0.2 electron followed the gradient poorly.", "Where the asymmetry is near 1, Vzz's sign and axis say little."]}, "run_times": {"this_property": ["r²SCAN single point with electric field gradients (28 atoms, 96 k-points): 24 s on 16 vCPUs (AMD EPYC).", "r²SCAN single point (28 atoms, 96 k-points): 39 s on 16 vCPUs (AMD EPYC).", "Together these used 17 vCPU-minutes."]}}